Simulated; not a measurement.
{"fragment": "Al(N(CH3)2)Cp", "formula": "AlC7H11N", "abbreviations": {"Cp": "cyclopentadienyl, C5H5"}, "face": "RuAl(110)", "about": "Part of a network of reactions for the thermal atomic layer deposition of RuAl on itself. The slab was cut from the crystal at rev-vdW-DF2's lattice (a = 2.993 Å), and is 6.3 Å thick, with its lowest 50% of atoms held and Al and Ru outermost. In rev-vdW-DF2 its surface energy is 42% above that of the lowest face that was tried, (100), at chemical potentials midway between those of the film's equilibria with its two neighbouring solids. In rev-vdW-DF2's tests of this slab with Cl, CO and an adatom, a finer k-mesh than the energies' moved an energy of adsorption by up to 0.007 eV (0.4%), a wider cell (where the site was the same) by 0.01 eV (0.6%), and more held layers by 0.05 eV (2.7%), where the percentages are of those energies' mean size. The clean slab has no moment in rev-vdW-DF2, but r²SCAN+rVV10 has a magnetic state that is 1 meV an atom lower, which isn't used.", "method": "Plane-wave PAW DFT. rev-vdW-DF2 made the structures and vibrations, from starts that learned potentials proposed, and r²SCAN+rVV10, optB88-vdW and RPBE are single points on those structures. optB88-vdW is close kin to rev-vdW-DF2, so their agreement shows little, and RPBE has no dispersion, so it binds large fragments too weakly. A star marks what is adsorbed. Each fragment is alone in its cell on a clean face, where a film that grows is crowded and rough. Energies are electronic, with no zero-point energy unless they say so. The slab is Al32Ru32, with its lowest 32 atoms held, in a cell of 1.01 nm² by 25 Å, with a dipole correction. Its k-mesh is 2×2 shifted for structures and 3×3 for energies, which are extrapolated from a Gaussian smearing of 0.2 eV. Each energy had a search for lower electronic states. rev-vdW-DF2's also tested for a magnet, and the other methods have spin only where it found one. Free molecules and solids were relaxed in rev-vdW-DF2 too, in cells and meshes of their own, and each method has one cutoff for them and the slab. Atoms count as bonded within 1.22 times the sum of their covalent radii plus 0.1 Å, and hollows of different stacking aren't told apart. Wavenumbers are with the slab held still, so by the reduced mass the stretch of a bond to one of its atoms is too low, by up to about half where that atom is much the lighter.", "search": "The learned potential PET-MAD relaxed 112 starts, which were made by docking it at random sites. It then tried 96 changes to the lowest. Another learned potential relaxed 144 more starts. DFT relaxed 4 of the proposed structures.", "known_errors": ["Against 9 binding energies of H, O and small molecules on Ru, Rh and Ir, derived from measurements, the mean absolute error was 0.33 eV (29% of the mean size) in rev-vdW-DF2, 0.49 (43%) in r²SCAN+rVV10, 0.33 (29%) in optB88-vdW and 0.29 (25%) in RPBE. In rev-vdW-DF2, all of them were too strong. RPBE's error is mostly that of NH₃ and two alkanes, which it binds too weakly or not at all. In rev-vdW-DF2, 7 differences between them of over 0.2 eV (0.61 on average) were 25% off, and 100% had the right sign. So rev-vdW-DF2 missed our pass mark (0.2 eV and 25%, with differences under 50% off and 85% right in sign). Trends between faces are barely tested. No measured case had a halogen, a precursor or a large ligand, or was on Mo or a compound.", "In all 26 whole reactions that were checked against tabulated enthalpies (of metal halides, carbonyls and RuO₄), all four methods put the way from the gaseous precursor to the film too far uphill, by a mean 1.6 to 1.9 eV a molecule (47% to 57% of the mean size). Their spread doesn't show this error, and how it's shared among the steps is unknown.", "A random 75 early fragments were searched again, about three times as hard and from another seed. In rev-vdW-DF2 that found a state over 0.1 eV lower (3% of a mean formation energy) in 6 of them, by at most 0.8 eV. The larger ones among them had had about 50 to 65 starts on PET-MAD, where later ones have 112."], "first_starts_that_became_something_else_on_PET-MAD": {"Al(cyclo[CCHCHCHCH])(N(CH3)2)* + H*": 5, "Al(N(CH3)2)* + (Cp)*": 4}, "formation_energy_eV": {"reaction": "Al(solid) + 7 CH4(g) + NH3(g) → Al(N(CH3)2)(Cp)* + 10 H2(g)", "rev-vdW-DF2": 4.38, "r²SCAN+rVV10": 5.17, "optB88-vdW": 4.33, "RPBE": 7.55, "range": "3.22 eV, 60% of their mean size (0.84 eV without RPBE)", "signs": "agree"}, "in_rev-vdW-DF2": {"bonded": "Al to 1 Al and 2 Ru; N to 1 Ru; C to 1 Ru (×4)", "bonds_to_the_slab_Å": {"Al1–Ru(s)": [2.46, 2.62], "Al1–Al(s)": [2.59], "N6–Ru(s)": [2.31], "C11–Ru(s)": [2.27], "C15–Ru(s)": [2.28], "C17–Ru(s)": [2.23], "C19–Ru(s)": [2.26]}, "own_bonds_Å": {"Al1–N6": 1.9, "C2–N6": 1.47, "N6–C7": 1.47, "Al1–C13": 2.07, "C11–C13": 1.53, "C13–C15": 1.52, "C15–C17": 1.43, "C11–C19": 1.43, "C17–C19": 1.48}, "bader_charge_e": 0.03, "bader_charges_e": {"Al1": 1.82, "C2": 0.31, "N6": -1.28, "C7": 0.32, "C11": -0.14, "C13": -0.6, "C15": -0.14, "C17": -0.16, "C19": -0.17}, "work_function_eV": {"clean": 4.91, "with_it": 3.91}, "d_band_centre_of_the_bonded_atoms_when_clean_eV": -0.83, "largest_move_of_a_slab_atom_Å": 0.18, "wavenumbers_cm-1": "81 101 124 149 168 169 204 230 235 267 278 295 315 326 361 389 431 553 556 563 720 725 774 786 856 890 899 918 944 954 988 1010 1029 1044 1068 1109 1120 1136 1201 1219 1284 1302 1344 1380 1404 1411 1424 1430 1441 2792 2864 2869 2912 2917 2968 3049 3056 3058 3067 3087", "poses_and_their_eV_above_it_on_the_structures_mesh": [["Al to 1 Al and 2 Ru; N to 1 Ru; C to 1 Ru (×4)", 0.0], ["Al to 2 Al and 2 Ru; C to 1 Ru (×4); C to 1 Al", 0.22]], "structure_Å": "Al1 0.00 0.00 1.96; C2 -2.71 0.15 2.97; H3 -2.61 0.23 4.07; H4 -2.62 1.16 2.55; H5 -3.73 -0.22 2.74; N6 -1.69 -0.75 2.43; C7 -1.79 -2.03 3.16; H8 -1.02 -2.73 2.82; H9 -2.77 -2.49 2.97; H10 -1.67 -1.86 4.25; C11 1.58 -2.71 2.27; H12 0.85 -3.38 2.74; C13 1.55 -1.22 2.60; H14 1.44 -1.15 3.71; C15 2.96 -0.77 2.26; H16 3.34 0.15 2.70; C17 3.81 -1.93 2.15; H18 4.82 -1.97 2.55; C19 2.94 -3.13 2.15; H20 3.31 -4.08 2.55; Al(s) 1.12 -1.04 -0.13; Ru(s) 0.27 1.50 0.03; Ru(s) -1.57 -1.03 0.14; Ru(s) 1.95 -3.44 0.15; Ru(s) 3.71 -1.02 0.12"}, "doubts": ["Some of these results are doubtful; see the notes after them."], "notes_on_the_results": {"doubts": ["It has a ring that lies on the slab, and holds its Al by only one carbon, so it's well on the way to splitting.", "In DFT 2 of its 4 starts didn't stay whole, and the lowest of those became Al(N(CH3)2)* + (Cp)*, so this minimum may be a high and short-lived one, whose energy is no guide to how strongly the face binds it."]}, "run_times": ["a search for a fragment's poses with the learned potential PET-MAD (84 atoms): 575 s on 16 vCPUs (Intel Xeon).", "relaxations with a learned potential, and not DFT (84 atoms): 11 s on one shared H100.", "rev-vdW-DF2 relaxation of a slab, 5 runs (64 to 84 atoms): 22 to 1,725 s each on 16 vCPUs (AMD EPYC, Intel Xeon).", "rev-vdW-DF2 single point on a slab, with a search for lower electronic states, 3 runs (64 to 84 atoms): 15 to 615 s each on 16 vCPUs (AMD EPYC, Intel Xeon).", "r²SCAN+rVV10 single point on a slab, with a search for lower electronic states, 2 runs (64 to 84 atoms): 131 to 202 s each on 16 vCPUs (AMD EPYC, Intel Xeon).", "optB88-vdW single point on a slab, with a search for lower electronic states, 2 runs (64 to 84 atoms): 29 to 70 s each on 16 vCPUs (AMD EPYC, Intel Xeon).", "RPBE single point on a slab, with a search for lower electronic states, 2 runs (64 to 84 atoms): 24 to 45 s each on 16 vCPUs (AMD EPYC, Intel Xeon).", "rev-vdW-DF2 force constants of an adsorbate by finite differences in the DFT code, 4 runs (84 atoms): 408 to 926 s each on 16 vCPUs (AMD EPYC, Intel Xeon)."]}